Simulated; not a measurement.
{"formula": "CuAg8Zn2", "space_group": "C2/m", "property": "relaxed structure and formation energy", "method": {"name": "r²SCAN", "program": "dft", "known_error": "On alloys and other crystals with few anions or none in our tests, it missed measured formation enthalpies by 0.05 eV per atom and volumes by 1.5% on average. Its competing phases and elements may have used any of our builds. Put on one zero, their energies agreed within 0.13 meV per atom in nine of ten, but about one magnetic run in fifty ended in another state."}, "notes": ["A learned potential took the relaxation's first steps, and DFT finished it. No distortion of lower symmetry was looked for, except any that an order of spins or orbitals brings, so the crystal may be unstable against one.", "The hull is built from a list of measured and predicted phases of these elements, in the same method. Most of those were relaxed by a learned potential and then loosely by DFT, which in a few left the potential's cell as it was.", "In our tests the cohesive energies of 22 transition metals missed by 0.4 eV per atom on average, and a compound carries its elements' errors in proportion.", "The states at the Fermi level are averaged over about 0.1 eV.", "A label such as Ag1 counts that element's sites, in the structure's order.", "The formation energy is relative to fcc Cu, fcc Ag and hcp Zn.", "Our list of phases has no other structure of this formula, so none was compared."], "structure": {"cell": {"a": 14.297, "b": 4.081, "c": 6.357, "beta": 106.26}, "sites": [["Cu", "2a", 0, 0, 0], ["Ag", "4i", 0.0948, 0, 0.4535], ["Ag", "4i", 0.1794, 0, 0.9179], ["Ag", "4i", 0.3601, 0, 0.8065], ["Ag", "4i", 0.4546, 0, 0.2654], ["Zn", "4i", 0.2755, 0, 0.3596]], "relaxed_in": "r²SCAN", "before_relaxation": {"source": "a calculated one from the Alexandria database", "space_group": "C2/m", "cell": {"a": 14.191, "b": 4.219, "c": 6.576, "beta": 108.98}, "sites": [["Cu", "2a", 0, 0, 0], ["Ag", "4i", 0.0956, 0, 0.4514], ["Ag", "4i", 0.1789, 0, 0.9205], ["Ag", "4i", 0.3603, 0, 0.8072], ["Ag", "4i", 0.4537, 0, 0.2686], ["Zn", "4i", 0.2758, 0, 0.3576]]}}, "values": {"formation_energy_eV_per_atom": 0.024, "energy_above_hull_meV_per_atom": 58, "cohesive_energy_eV_per_atom": 2.68, "band_gap_eV": 0.0, "states_at_fermi_level_per_eV_per_atom": 0.27, "unenhanced_sommerfeld_coefficient_mJ_per_K2_per_mol_of_atoms": 0.63, "density_g_per_cm3": 9.86, "volume_Å3_per_atom": 16.19, "magnetic_order": "none", "dimensions_of_bonding": 3, "is_polar": false, "nearest_neighbours_Å": {"Ag–Zn": 2.76, "Cu–Ag": 2.76}, "neighbours": {"Cu": "12 Ag at 2.76 to 2.88 Å [cuboctahedron]", "Ag1": "3 Zn (2 at 2.79 and 1 at 2.81 Å), 8 Ag at 2.81 to 2.93 Å and 1 Cu at 2.82 Å [cuboctahedron]", "Ag2": "1 Cu at 2.76 Å, 3 Zn (1 at 2.76 and 2 at 2.89 Å) and 8 Ag (2 at 2.82, 4 at 2.85 and 2 at 2.86 Å) [cuboctahedron]", "Ag3": "3 Zn (1 at 2.76 and 2 at 2.81 Å), 7 Ag (3 at 2.81, 3 at 2.85 and 1 at 2.86 Å) and 2 Cu at 2.88 Å [cuboctahedron]", "Ag4": "1 Zn at 2.79 Å, 9 Ag at 2.81 to 2.93 Å and 2 Cu at 2.84 Å [cuboctahedron]", "Zn": "10 Ag at 2.76 to 2.89 Å and 2 Zn at 2.93 Å [cuboctahedron]"}, "shortest_distances_of_other_pairs_Å": {"Cu–Zn": 3.96}, "lowest_mixture_of_other_formulas": [{"formula": "Ag", "share_of_atoms": 0.654}, {"formula": "Cu5Zn8", "space_group": "I-43m", "share_of_atoms": 0.236, "formation_energy_eV_per_atom": -0.126, "structure_is_from": "the Materials Project"}, {"formula": "Ag2Zn", "space_group": "P-62m", "share_of_atoms": 0.109, "formation_energy_eV_per_atom": -0.038, "structure_is_from": "Alexandria"}], "energy_above_that_mixture_meV_per_atom": 58}, "notes_on_the_results": {"notes": ["No lower state came from starting with parallel spins."]}, "run_times": {"relaxation_and_ground_state": ["The learned potential PET-MAD, first guess at the structure, which DFT may not use (11 atoms): 14 s on 4 vCPUs (AMD EPYC).", "r²SCAN single point, 2 runs (11 atoms): 16 s (72 k-points, spin-polarised) and 19 s (200 k-points, light settings) on 4 vCPUs.", "r²SCAN single point, 3 runs (11 atoms): from 9 s (200 k-points, spin-polarised, light settings) to 15 s (540 k-points) on 16 vCPUs (AMD EPYC), summing to 34 s.", "r²SCAN relaxation, 2 runs (11 atoms): 15 s (225 k-points, 5 steps) and 30 s (540 k-points, 6 steps) on 16 vCPUs.", "r²SCAN single point with band energies (11 atoms, 240 k-points, bands at 348 k-points): 17 s on 16 vCPUs (AMD EPYC).", "Together these used 29 vCPU-minutes."]}}